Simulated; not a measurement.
{"formula": "C5H18B9N", "space_group": "P-1", "property": "relaxed structure and formation energy", "method": {"name": "r²SCAN+rVV10", "program": "dft", "known_error": "On molecular and organic crystals with hydrogen in our tests, none with a Hubbard U, it put 14 formation energies 0.1 eV per atom below their measured enthalpies, and made volumes 5% too small, on average. Its competing phases and elements may have used any of our builds. Put on one zero, their energies agreed within 0.13 meV per atom in nine of ten, but about one magnetic run in fifty ended in another state."}, "notes": ["DFT took every step of the relaxation. No distortion of lower symmetry was looked for, except any that an order of spins or orbitals brings, so the crystal may be unstable against one.", "The hull is built from a list of measured and predicted phases of these elements, in the same method. Most of those were relaxed by a learned potential and then loosely by DFT, which in a few left the potential's cell as it was.", "The formation energy leaves out zero-point energy, which matters with so much hydrogen.", "The cohesive energy is relative to free atoms, and not to free molecules.", "An organic compound can lie far above the hull and still keep, since its bonds change only over high barriers.", "The groups are judged by their atoms' distances, and leave out bonds to metals.", "A label such as C1 counts that element's sites, in the structure's order.", "The formation energy is relative to graphite, H₂ molecules, α-rhombohedral B and N₂ molecules.", "Our list of phases has no other structure of this formula, so none was compared.", "In a crystal of molecules, the gap in r²SCAN+rVV10 was typically 35 to 45% narrower than by G₀W₀ in our tests."], "structure": {"cell": {"a": 5.709, "b": 10.026, "c": 10.184, "alpha": 88.93, "beta": 76.86, "gamma": 85.18}, "sites": [["C", "2i", 0.0188, 0.1331, 0.2123], ["C", "2i", 0.0194, 0.6454, 0.6992], ["C", "2i", 0.096, 0.2273, 0.2876], ["C", "2i", 0.174, 0.8301, 0.8464], ["C", "2i", 0.2817, 0.7014, 0.8297], ["H", "2i", 0.0325, 0.4311, 0.3591], ["H", "2i", 0.0693, 0.6097, 0.2229], ["H", "2i", 0.1051, 0.0324, 0.2004], ["H", "2i", 0.081, 0.1237, 0.8913], ["H", "2i", 0.0902, 0.1442, 0.6052], ["H", "2i", 0.1645, 0.387, 0.9977], ["H", "2i", 0.2418, 0.2033, 0.3381], ["H", "2i", 0.2507, 0.4208, 0.502], ["H", "2i", 0.2414, 0.9002, 0.9052], ["H", "2i", 0.3, 0.8082, 0.1824], ["H", "2i", 0.3328, 0.8125, 0.3699], ["H", "2i", 0.4315, 0.6671, 0.8738], ["H", "2i", 0.4037, 0.83, 0.5535], ["H", "2i", 0.4563, 0.9919, 0.3011], ["H", "2i", 0.4522, 0.5273, 0.2748], ["H", "2i", 0.4447, 0.655, 0.4435], ["H", "2i", 0.4951, 0.669, 0.1098], ["H", "2i", 0.4711, 0.138, 0.9833], ["B", "2i", 0.1354, 0.3444, 0.7546], ["B", "2i", 0.2223, 0.1927, 0.8253], ["B", "2i", 0.2297, 0.2028, 0.6484], ["B", "2i", 0.2755, 0.3506, 0.8888], ["B", "2i", 0.316, 0.3664, 0.5939], ["B", "2i", 0.3351, 0.4662, 0.7428], ["B", "2i", 0.4758, 0.1235, 0.7088], ["B", "2i", 0.4916, 0.1978, 0.8791], ["B", "2i", 0.4835, 0.7837, 0.4447], ["N", "2i", 0.2049, 0.6098, 0.7572]], "relaxed_in": "r²SCAN+rVV10", "before_relaxation": {"source": "a measured one from the Crystallography Open Database", "space_group": "P-1", "cell": {"a": 5.779, "b": 10.199, "c": 10.468, "alpha": 87.15, "beta": 76.91, "gamma": 84.3}, "sites": [["C", "2i", 0.0113, 0.1315, 0.2143], ["C", "2i", 0.0144, 0.6535, 0.7023], ["C", "2i", 0.093, 0.2193, 0.2857], ["C", "2i", 0.1763, 0.8267, 0.8439], ["C", "2i", 0.2769, 0.6988, 0.8289], ["H", "2i", 0.0424, 0.4068, 0.3472], ["H", "2i", 0.055, 0.6057, 0.2229], ["H", "2i", 0.0827, 0.0435, 0.2052], ["H", "2i", 0.094, 0.1337, 0.8824], ["H", "2i", 0.102, 0.1601, 0.6162], ["H", "2i", 0.187, 0.3832, 0.9839], ["H", "2i", 0.2221, 0.1926, 0.3263], ["H", "2i", 0.222, 0.4285, 0.5182], ["H", "2i", 0.2353, 0.8857, 0.8938], ["H", "2i", 0.325, 0.8106, 0.2025], ["H", "2i", 0.337, 0.7972, 0.387], ["H", "2i", 0.4057, 0.6704, 0.8692], ["H", "2i", 0.452, 0.8101, 0.5423], ["H", "2i", 0.467, 0.9707, 0.3009], ["H", "2i", 0.483, 0.5243, 0.278], ["H", "2i", 0.485, 0.6472, 0.4427], ["H", "2i", 0.499, 0.6751, 0.1196], ["H", "2i", 0.5, 0.1387, 0.9611], ["B", "2i", 0.1306, 0.3503, 0.7568], ["B", "2i", 0.2193, 0.1972, 0.8259], ["B", "2i", 0.2256, 0.2138, 0.6529], ["B", "2i", 0.2779, 0.3507, 0.8849], ["B", "2i", 0.2971, 0.3775, 0.598], ["B", "2i", 0.3282, 0.4699, 0.7409], ["B", "2i", 0.4699, 0.1318, 0.7094], ["B", "2i", 0.4912, 0.1997, 0.8709], ["B", "2i", 0.4934, 0.7695, 0.4455], ["N", "2i", 0.1975, 0.6125, 0.7587]]}}, "values": {"formation_energy_eV_per_atom": -0.073, "energy_above_hull_meV_per_atom": 200, "cohesive_energy_eV_per_atom": 4.38, "band_gap_eV": 2.95, "gap_is_direct": true, "least_direct_gap_eV": 2.95, "density_g_per_cm3": 1.11, "volume_Å3_per_atom": 8.57, "magnetic_order": "none", "covalent_groups_of_non_metals_per_formula_unit": {"C5H18B9N": 1}, "dimensions_of_bonding": 0, "is_polar": false, "nearest_neighbours_Å": {"C–H": 1.08, "H–B": 1.19, "C–N": 1.35}, "neighbours": {"C1, C3 and C4": "1 H at 1.08 Å and 2 C at 1.38 to 1.39 Å (C–C–C 119°)", "C2 and C5": "1 H at 1.08 Å, 1 N at 1.35 Å and 1 C at 1.38 Å (N–C–C 122°)", "H1, H3, H7, H9 and H12": "1 C at 1.08 Å", "H2, H4, H5, H6, H8, H10, H13, H14, H15 and H18": "1 B at 1.19 to 1.21 Å", "H11, H16 and H17": "2 B at 1.28 to 1.40 Å (83 to 89° apart)", "B1, B2 and B3": "1 H at 1.19 Å and 5 B at 1.71 to 1.80 Å", "B4 and B5": "2 H at 1.19 to 1.33 Å (107 to 109° apart) and 4 B at 1.74 to 1.87 Å", "B6": "1 H at 1.19 Å, 1 N at 1.56 Å and 3 B (1 at 1.72 and 2 at 1.86 Å)", "B7": "2 H at 1.19 and 1.40 Å (104° apart) and 4 B (1 at 1.75, 2 at 1.78 and 1 at 1.92 Å)", "B8 and B9": "3 H at 1.19 to 1.35 Å and 3 B at 1.71 to 1.92 Å", "N": "2 C at 1.35 Å (119° apart) and 1 B at 1.56 Å"}, "lowest_mixture_of_other_formulas": [{"formula": "CH4", "space_group": "I-43m", "share_of_atoms": 0.597, "formation_energy_eV_per_atom": -0.258, "structure_is_from": "the Materials Project"}, {"formula": "B13C2", "space_group": "R-3m", "share_of_atoms": 0.241, "formation_energy_eV_per_atom": -0.093, "structure_is_from": "the Materials Project"}, {"formula": "(NH4)2B12H12", "space_group": "Fm-3", "share_of_atoms": 0.115, "formation_energy_eV_per_atom": -0.274, "structure_is_from": "the Materials Project"}, {"formula": "BN", "space_group": "P6_3/mmc", "share_of_atoms": 0.047, "formation_energy_eV_per_atom": -1.409, "structure_is_from": "the Materials Project"}], "energy_above_that_mixture_meV_per_atom": 200}, "measured": ["Measured at 160 K: a = 5.779 Å, b = 10.199 Å, c = 10.468 Å, α = 87.15°, β = 76.91° and γ = 84.30° (Journal of the American Chemical Society, 2002; COD 4114900). The relaxed volume is 5.4% smaller. In the measured cell, the relaxed fractional coordinates put every atom but H within 0.16 Å of its measured place, and every H within 0.33 Å. A measured place of H is often rough, above all where it was found with X-rays, which hardly see H and put it too near the atom that it is bonded to.", "Measured: volume 9.06 Å³/atom (160 K, diffraction)."], "notes_on_the_results": {"notes": ["Its volume ends 5% smaller than in the measured structure from which it began. The calculation leaves out thermal and zero-point expansion.", "The strongest bonds, judged by their lengths, form separate C₅H₁₈B₉N groups, and the shortest contact between those is H–H at 2.12 Å. Between atoms other than H it is C–B at 3.60 Å.", "Started from a learned potential's guess instead, DFT ends with 18 of the 66 atoms over 0.15 Å from the places that are given, by up to 0.70 Å for H, in a cell that is strained by up to 3%. That is 10 meV higher for all 66 atoms together.", "No moments survive from a start with parallel spins.", "The band gap is direct, at the zone-boundary point k = (0.5, 0.5, 0). Here k is in the reciprocal axes of the conventional cell."]}, "run_times": {"relaxation_and_ground_state": ["The learned potential PET-MAD, first guess at the structure, which DFT may not use (66 atoms): 42 s on 4 vCPUs (AMD EPYC).", "r²SCAN+rVV10 single point, 2 runs (66 atoms, 16 k-points, spin-polarised): 13 to 14 s each on 16 vCPUs (AMD EPYC).", "r²SCAN+rVV10 relaxation, 6 runs (66 atoms): from 12 s (12 k-points, 7 steps) to 38 s (16 k-points, 20 steps) on 16 vCPUs (AMD EPYC), summing to 2.2 min.", "r²SCAN+rVV10 single point with band energies, 3 runs (66 atoms, 16 k-points): from 11 s (bands at 24 k-points) to 52 s (bands at 75 k-points) on 16 vCPUs, summing to 74 s.", "Together these used 65 vCPU-minutes."]}}